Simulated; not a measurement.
{"formula": "ErTmH2I4", "space_group": "P-6m2", "property": "effective masses", "method": {"name": "r²SCAN+rVV10 without spin–orbit coupling or phonons, as the bare bands' conductivity masses, averaged over each edge's carriers at 300 K", "program": "Our DFT code and BoltzTraP2 26.3.1", "known_error": "We have no test with 4f electrons in the core, and in our tests against HSE06 with spin–orbit coupling, r²SCAN's mean masses were 8% off for the electrons of 12 semiconductors and 13% off for the holes of nine, which were mostly too light."}, "notes": ["A carrier's mass is the harmonic mean over directions.", "The distance to the next band is the least at one k-point, among the states within 0.1 eV of the edge.", "Spin–orbit coupling on its heavy atoms can change the masses markedly.", "Real 4f levels, which are left out, can lie within the gap, and then take the place of a band edge.", "Coordinates of k are in the reciprocal axes of the conventional cell.", "The remaining notes are on the crystal's structure and ground state.", "Er and Tm are calculated as trivalent, with their 4f electrons held in the core, so those moments and levels are left out. Their PAW files are pslibrary's, regenerated with an added f projector that was set by agreement with VASP.", "Tm's empty 4f level may really lie below the conduction band, and narrow the gap.", "The gap in r²SCAN+rVV10 is usually too narrow, unless a real 4f level lies inside it.", "With spin–orbit coupling a gap in r²SCAN+rVV10 is usually too narrow, so it needn't be nearer the real one than the gap without.", "The ground state's values with spin–orbit coupling are our DFT code's without it, plus the changes that VASP finds in r²SCAN, since our DFT code can't add it with our PAW files that hold 4f electrons in the core."], "caution": "The crystal's structure or ground state is in some doubt; see the notes after the results.", "structure": {"cell": {"a": 3.929, "c": 15.387}, "sites": [["Er", "1a", 0, 0, 0], ["Tm", "1b", 0, 0, 0.5], ["H", "1c", "1/3", "2/3", 0], ["H", "1f", "2/3", "1/3", 0.5], ["I", "2h", "1/3", "2/3", 0.3648], ["I", "2i", "2/3", "1/3", 0.136]], "relaxed_in": "r²SCAN+rVV10", "starting_structure": "a calculated one from the Open Quantum Materials Database"}, "values": {"electron_mass_mₑ": 0.75, "electron_masses_by_direction_mₑ": {"in the ab plane": 1.2, "along c": 0.44}, "electron_density_of_states_mass_mₑ": 3.4, "effective_density_of_conduction_states_at_300_K_per_cm3": 1.6e+20, "conduction_bottom_at": "near k = (0.21, 0, 0)", "distance_to_the_next_conduction_band_eV": 0.43, "hole_mass_mₑ": 1.0, "hole_masses_by_direction_mₑ": {"in the ab plane": 1.3, "along c": 0.72}, "hole_density_of_states_mass_mₑ": 1.8, "effective_density_of_valence_states_at_300_K_per_cm3": 6.2e+19, "valence_top_at": "near k = (0.04, 0, 0)", "distance_to_the_next_valence_band_eV": 0.25}, "ground_state": {"method": "r²SCAN+rVV10", "program": "our DFT code", "energy_above_hull_meV_per_atom": 0, "magnetic_order_without_4f_moments": "none"}, "notes_on_the_results": {"notes": ["The remaining notes are on the crystal's structure and ground state.", "The ground state's band edges weren't searched for again with spin–orbit coupling, so its gap with that may be too wide."]}, "run_times": {"this_property": ["Our DFT code, r²SCAN+rVV10 single point with band energies, 3 runs (8 atoms, 72 k-points): from 12 s (bands at 2 k-points) to 15 s (bands at 32 k-points) on 4 vCPUs (Intel Xeon), summing to 41 s.", "Our DFT code, r²SCAN+rVV10 single point with band energies, 4 runs (8 atoms, 72 k-points): from 10 s (bands at 251 k-points) to 21 s (bands at 320 k-points) on 16 vCPUs (Intel Xeon), summing to 57 s.", "BoltzTraP2, band interpolation and Boltzmann transport (8 atoms, 8 bands, 402 irreducible k-points): 31 s on 4 vCPUs (AMD EPYC).", "Together these used 20 vCPU-minutes."]}}